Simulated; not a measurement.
{"formula": "NaFe2Cl8", "space_group": "C2/m", "property": "magnetic ground state among collinear orders", "method": {"name": "r²SCAN+U+rVV10 (U = 2.5 eV on Fe)", "program": "dft", "known_error": "On oxides and halides with a U in our tests, it told rightly whether a magnet has a net moment or is an antiferromagnet in 158 of 184, missed measured ordered moments by 0.3 μB on average, and gave an order to 10 of 11 that really have none. Its competing phases and elements may have used any of our builds. Put on one zero, their energies agreed within 0.13 meV per atom in nine of ten, but about one magnetic run in fifty ended in another state."}, "notes": ["The moments are spins alone, and a site's is that within a sphere whose radius is about 0.4 of its atom's shortest bond.", "A label such as Cl1 counts that element's sites, in the structure's order.", "In our tests on five chlorides and bromides, the gap in r²SCAN with a U was up to 1.5 eV too narrow."], "caution": "Some of these results are doubtful; see the notes after them.", "values": {"magnetic_order": "antiferromagnetic", "kind_of_order_is_decided_in_this_method": true, "net_moment_μB_per_formula_unit": 0.0, "site_moments_μB": {"Fe": [3.83, -3.83], "Cl1": [0.11, -0.11], "Cl2": [0.18, -0.18], "Cl3": [0.16, -0.16]}, "list_of_orders": [{"order": "the ground state's order (spins opposed in all of the Fe–Fe pairs at 4.79 Å and none at 5.38 Å)", "energy_meV_per_magnetic_atom": -4.3}, {"order": "spins opposed in none of the Fe–Fe pairs at 4.79 Å and half at 5.38 Å", "energy_meV_per_magnetic_atom": -4.1}, {"order": "spins opposed in half of the Fe–Fe pairs at 4.79 Å and all at 5.38 Å", "energy_meV_per_magnetic_atom": -3.9}, {"order": "spins opposed in all of the Fe–Fe pairs at 4.79 Å and all at 5.38 Å", "energy_meV_per_magnetic_atom": -3.7}, {"order": "parallel spins", "energy_meV_per_magnetic_atom": 0}]}, "structure": {"cell": {"a": 10.475, "b": 9.914, "c": 6.125, "beta": 100.83}, "sites": [["Na", "2a", 0, 0, 0], ["Fe", "4i", 0.227, 0, 0.659], ["Cl", "4i", 0.2305, 0, 0.3042], ["Cl", "4i", 0.4414, 0, 0.7938], ["Cl", "8j", 0.1283, 0.177, 0.762]], "relaxed_in": "r²SCAN+U+rVV10 (U = 2.5 eV on Fe)", "starting_structure": "a calculated one from the Alexandria database"}, "ground_state": {"method": "r²SCAN+U+rVV10", "program": "dft", "energy_above_hull_meV_per_atom": 111}, "notes_on_the_results": {"notes": ["By their coarse meshes of k-points, the list's energies can be several meV off.", "The crystal's relaxation moved far from the starting structure.", "Spins are opposed in all of the Fe–Fe pairs at 4.79 Å and in none at 5.38 Å.", "This is the lowest state found from 19 collinear starts. The list's distances and energies, per Fe, are from rougher runs with fewer k-points, on the structure relaxed from parallel spins. With the two compared states relaxed and with the full k-points, this state lies 4.4 meV per Fe below parallel spins. The list leaves out further states, from −3.1 up."]}}